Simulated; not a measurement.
{"formula": "Nb9O21(PO4)", "space_group": "I-4", "property": "point defect", "of": {"defect": "Nb vacancy", "site": ["Nb", "8g", 0.1131, 0.6709, -0.0036]}, "method": {"name": "HSE06 supercell at one k-point, with the atoms held where r²SCAN left them after a search in PBEsol, and corrected for its size", "program": "VASP 6.6.1, with our DFT code for the band gap and the permittivities, and pydefect 0.10.1 for the correction"}, "notes": ["The remaining notes are on the crystal's structure and ground state.", "The gap in r²SCAN is typically 20 to 30% too narrow, by our tests."], "caution": "Some of these results are doubtful; see the notes after them.", "structure": {"cell": {"a": 15.671, "c": 3.823}, "sites": [["Nb", "2a", 0, 0, 0], ["Nb", "8g", 0.1093, 0.2181, -0.0068], ["Nb", "8g", 0.1131, 0.6709, -0.0036], ["P", "2c", 0, 0.5, 0.25], ["O", "2b", 0, 0, 0.5], ["O", "8g", 0.0106, 0.7198, -0.0097], ["O", "8g", 0.0508, 0.4352, 0.469], ["O", "8g", 0.053, 0.116, -0.0023], ["O", "8g", 0.1128, 0.252, 0.4912], ["O", "8g", 0.1554, 0.3553, -0.0095], ["O", "8g", 0.1753, 0.7799, 0.0175]], "relaxed_in": "r²SCAN", "starting_structure": "a measured one from the Crystallography Open Database"}, "values": {"stable_charges": null, "transition_levels": null}, "ground_state": {"method": "r²SCAN", "program": "our DFT code", "energy_above_hull_meV_per_atom": 0, "magnetic_order": "none"}, "notes_on_the_results": {"notes": ["By its imaginary polar vibration the perfect crystal would distort at 0 K, and these numbers are for the undistorted form.", "Charges from +1 to −5 were calculated, in a supercell of 105 atoms whose images lie 11.5 Å apart. There, at one mean-value k-point, away from Γ, VASP relaxed 68 defect structures with PBEsol, and then, with r²SCAN, the best at each charge that the defect held. A relaxation stops, often at its first step in the second functional, once it is predicted to gain under 4 meV more in the first or 8 meV in the second, and that gain is counted. One that runs out of steps may have up to 50 meV left. The size correction (after Kumagai and Oba) uses a static permittivity taken as 49 to over 200 by axis. In our DFT code's perturbation theory with r²SCAN a polar vibration is imaginary, at 150i cm⁻¹, so the crystal has no static permittivity of its own, and that vibration is taken as real and very soft. Of three sites it is on the one that is lowest at a charge of −5, by 0.12 and 3.07 eV in PBEsol. Its other charges were started only there, and on another site its levels may differ.", "VASP then ran HSE06 on eight of the defect's structures and on the perfect cell, with the atoms held. Those are the states that were stable in r²SCAN or might become so, and the hybrid hasn't tested any other charge. The valence-band top is the perfect cell's highest level, moved by r²SCAN's step from its k-point to the true top, and the gap of 3.7 eV is HSE06's by our DFT code.", "Its levels in HSE06 aren't settled, since not every run finished soundly.", "Counting from the valence-band top, the study from r²SCAN's energies, in the same gap, has (+1/0) at 1.23 eV; (0/−1) at 1.61 eV; (−1/−5) at 2.04 eV.", "These further numbers aren't settled. By HSE06's own states, at +1, −1, −2, −3, −4 and −5, (+1/−1) lies 1.47 eV above the valence-band top, the metastable (−4/−5) lies 1.48 eV above the valence-band top and (−1/−5) lies 1.54 eV below the conduction-band bottom.", "Another form of this crystal is 1 meV per atom lower, so this one may be unstable to a distortion that this supercell can't hold."], "on_the_method": {"known_error": "This sort of defect wasn't checked systematically, but donors' levels deeper than 0.1 eV were 0.3 eV from measured ones on average, and anion vacancies' 0.5 eV."}}, "run_times": {"this_property": ["Our DFT code, r²SCAN single point (35 atoms, 24 k-points): 21 s on 4 vCPUs (AMD EPYC).", "Our DFT code, HSE06 single point with band energies (35 atoms, 24 k-points, bands at 4 k-points): 5.2 min on 16 vCPUs (AMD EPYC).", "Our DFT code, r²SCAN single point with band energies (35 atoms, 40 k-points, bands at 4 k-points): 15 s on 16 vCPUs (AMD EPYC).", "Our DFT code, r²SCAN DFPT Γ-point phonons, permittivity and Born charges with their ground state (35 atoms, 40 k-points, further k-points of its own for the field's response): 3.6 min on 16 vCPUs (AMD EPYC).", "pydefect, finite-size charge corrections, 89 runs: 2 to 15 s each on 4 vCPUs (AMD EPYC), summing to 5.2 min.", "Its runs, timed or not, include those on the perfect crystal, and the semilocal search for the defect's structures."]}}